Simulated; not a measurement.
{"subject": "Segregation of Ru to the coincidence interface of Mo(110) with N-terminated wurtzite AlN(000-1)", "series": ["Guests at the coincidence interface of Mo(110) with N-terminated wurtzite AlN(000-1), in which the guest changes", "Ru at the interfaces of Mo (bcc), in which the other material or the faces that meet changes"], "method": "Plane-wave PAW r²SCAN, at a cutoff of 510 eV, with no spin–orbit coupling, zero-point energy or entropy. The periodic cell has 152 sites and one guest for every 0.84 nm² of the interface, 8.2 Å from its images. Its size is fixed, and its second interface, whose atoms are held, is 13.3 Å away across the Mo. The learned potential PET-MAD proposed forms at the interface from 27 starts. r²SCAN relaxed 7 of those forms, mostly the likeliest to be lowest. The perfect crystal, in a cell of 128 sites, was searched likewise. The starts had the guest both on sites and in holes, and an atom that it replaces goes to the perfect crystal. A guest beside a vacancy wasn't tried, and a large one may lie lower there. Nor was it tried on the sites of the AlN or inside that, where it may lie lower. Relaxations ran to 0.015 eV/Å, looser than the program's default, on 5 k-points with a Gaussian smearing of 0.25 eV. Each energy is a single point on 30 k-points, at a smearing of 0.15 eV, with a search for lower electronic states, extrapolated to no smearing. In those the program solves a few k-points and interpolates to the rest, which isn't its default, and the search's trials take a coarser mesh. The other cells' meshes are about as dense. The other methods are such single points on r²SCAN's lowest structures, scaled to their own volume of Mo: PBEsol (480 eV, lengths × 0.9932) and RPBE (480 eV, lengths × 1.008). Neighbours are an element's atoms up to 1.25 times as far as its nearest. A segregation energy is a form's energy less that of the guest's lowest form in the perfect crystal, so a negative one means that the interface binds it. Whether the guest would dissolve or precipitate isn't tested.", "known_errors": "In our tests on 6 cases at interfaces, twice the area moved the lowest segregation energy by 0.04 eV on average (8% of the mean size, and at most 0.11 eV), and the change in the work of separation by 0.07 eV on average (8% of the mean size, and at most 0.18 eV). Harder searches on other potentials found a form over 0.05 eV lower, in the bulk or at the interface, in none of 20 random cases, and on the faces in 4 of 20. None of those tests had a compound wire or SiO2. ", "lab_check": "Too few measurements could be compared to pass or fail our segregation energies at interfaces. Against the only one, a loosely measured enthalpy at Al's interface with Al₂O₃, r²SCAN bound the guest too weakly, by 57% of the measured size.", "clean_interface": {"method": "r²SCAN", "surface_cells_of_wire_and_partner": [6, 5], "angle_between_their_shortest_lattice_vectors_deg": 19.5, "wire_strain_percent": 0, "partner_principal_strains_percent": [1.4, -0.6], "wire_thickness_A": 13.3, "partner_thickness_A": 10.4, "wire_atoms_in_a_full_layer": 12, "wire_atoms_added_at_the_interface": 0, "wires_outer_layers": [{"atoms": 12, "spacing_from_the_partners_first_layer_A": 2.01}], "pairs_across_the_interface": {"Mo-Al": {"shortest_A": 2.73, "within_3.3_A": {"pairs_per_nm2": 21.4, "mean_A": 2.97}}, "Mo-N": {"shortest_A": 2.14, "within_2.7_A": {"pairs_per_nm2": 21.4, "mean_A": 2.39}}}, "work_of_separation_J_m2": 4.03, "work_of_parting_one_layer_within_the_wire_J_m2": 5.54, "found_by": "learned potentials' searches over translations and the number of the wire's atoms, with the lowest forms relaxed in r²SCAN. The orientation and termination were chosen, and the interface was kept sharp."}, "in_the_perfect_crystal": [{"form": "in place of Mo", "r²SCAN": {"site_without_the_guest": {"neighbours": "14 Mo at a mean 2.91 Å", "Voronoi_volume_A3": 15.6}, "guest_to_neighbours_A": {"Mo": [2.74, 2.74, 2.74, 2.74, 2.74, 2.74, 2.74, 2.74, 3.12, 3.12, 3.12, 3.12, 3.12, 3.12]}, "guest_Voronoi_volume_A3": 15.7, "largest_move_of_the_host_A": 0.03, "guest_Bader_charge_e": -0.86, "guest_Hirshfeld_moment_muB": 0.0}, "PBEsol": {"guest_Hirshfeld_moment_muB": 0.0}, "RPBE": {"guest_Hirshfeld_moment_muB": 0.0}}], "at_the_interface": [{"form": "in place of Mo, 1.0 Å from the plane", "such_places_per_nm2": 2.37, "r²SCAN": {"site_without_the_guest": {"neighbours": "1 N at a mean 2.19 Å, 9 Mo at a mean 2.84 Å and 3 Al at a mean 3.22 Å", "Voronoi_volume_A3": 15.1}, "guest_to_neighbours_A": {"N": [2.23], "Mo": [2.55, 2.65, 2.74, 2.76, 2.76, 2.91, 2.95, 3.02, 3.11], "Al": [3.01, 3.23, 3.5]}, "guest_Voronoi_volume_A3": 15.3, "largest_move_of_the_host_A": 0.06, "guest_Bader_charge_e": -0.53, "guest_Hirshfeld_moment_muB": 0.0, "segregation_energy_eV": -0.62}, "PBEsol": {"guest_Hirshfeld_moment_muB": 0.0}, "RPBE": {"guest_Hirshfeld_moment_muB": 0.0}}, {"form": "in place of Mo, 1.0 Å from the plane", "such_places_per_nm2": 2.37, "r²SCAN": {"site_without_the_guest": {"neighbours": "1 N at a mean 2.14 Å and 10 Mo at a mean 2.88 Å", "Voronoi_volume_A3": 15.0}, "guest_to_neighbours_A": {"N": [2.2], "Mo": [2.59, 2.69, 2.74, 2.79, 2.8, 2.84, 2.96, 2.98, 3.11, 3.22]}, "guest_Voronoi_volume_A3": 15.2, "largest_move_of_the_host_A": 0.08, "guest_Bader_charge_e": -0.48, "guest_Hirshfeld_moment_muB": 0.0, "segregation_energy_eV": -0.55}}, {"form": "in place of Mo, 1.0 Å from the plane", "such_places_per_nm2": 2.37, "r²SCAN": {"site_without_the_guest": {"neighbours": "2 N at a mean 2.50 Å, 10 Mo at a mean 2.88 Å and 2 Al at a mean 3.09 Å", "Voronoi_volume_A3": 14.8}, "guest_to_neighbours_A": {"Mo": [2.51, 2.56, 2.64, 2.79, 2.84, 2.9, 2.93, 2.99, 3.01, 3.02], "N": [2.58, 2.89], "Al": [2.92, 3.58]}, "guest_Voronoi_volume_A3": 15.1, "largest_move_of_the_host_A": 0.12, "guest_Bader_charge_e": -0.58, "guest_Hirshfeld_moment_muB": 0.0, "segregation_energy_eV": -0.5}}, {"form": "in place of Mo, 1.0 Å from the plane", "such_places_per_nm2": 2.37, "r²SCAN": {"site_without_the_guest": {"neighbours": "2 N at a mean 2.47 Å, 9 Mo at a mean 2.85 Å and 1 Al at a mean 2.73 Å", "Voronoi_volume_A3": 14.8}, "guest_off_that_site_A": 0.31, "guest_to_neighbours_A": {"Mo": [2.54, 2.55, 2.59, 2.75, 2.78, 2.84, 2.88, 3.01, 3.12], "N": [2.61, 2.91], "Al": [2.85]}, "guest_Voronoi_volume_A3": 15.0, "largest_move_of_the_host_A": 0.2, "guest_Bader_charge_e": -0.61, "guest_Hirshfeld_moment_muB": 0.0, "segregation_energy_eV": -0.45}}, {"form": "in place of Mo, 1.0 Å from the plane", "such_places_per_nm2": 2.37, "r²SCAN": {"site_without_the_guest": {"neighbours": "2 N at a mean 2.58 Å, 10 Mo at a mean 2.89 Å and 3 Al at a mean 3.22 Å", "Voronoi_volume_A3": 15.0}, "guest_to_neighbours_A": {"N": [2.44], "Mo": [2.56, 2.58, 2.59, 2.75, 2.8, 2.89, 2.94, 3.07, 3.08, 3.16], "Al": [3.1, 3.26, 3.76]}, "guest_Voronoi_volume_A3": 15.2, "largest_move_of_the_host_A": 0.09, "guest_Bader_charge_e": -0.54, "guest_Hirshfeld_moment_muB": 0.0, "segregation_energy_eV": -0.38}}, {"form": "in place of Mo, 1.0 Å from the plane (the tightest site)", "such_places_per_nm2": 2.37, "r²SCAN": {"site_without_the_guest": {"neighbours": "2 N at a mean 2.46 Å, 10 Mo at a mean 2.87 Å and 1 Al at a mean 2.76 Å", "Voronoi_volume_A3": 14.7}, "guest_to_neighbours_A": {"Mo": [2.51, 2.52, 2.68, 2.75, 2.82, 2.88, 2.94, 2.95, 3.01, 3.06], "N": [2.71, 2.83], "Al": [2.9]}, "guest_Voronoi_volume_A3": 15.1, "largest_move_of_the_host_A": 0.12, "guest_Bader_charge_e": -0.63, "guest_Hirshfeld_moment_muB": 0.0, "segregation_energy_eV": -0.34}}, {"form": "in place of Mo, 3.2 Å from the plane (the roomiest site)", "such_places_per_nm2": 2.37, "r²SCAN": {"site_without_the_guest": {"neighbours": "14 Mo at a mean 2.90 Å", "Voronoi_volume_A3": 15.6}, "guest_to_neighbours_A": {"Mo": [2.71, 2.73, 2.74, 2.74, 2.74, 2.75, 2.79, 2.82, 2.99, 3.0, 3.11, 3.13, 3.14, 3.15]}, "guest_Voronoi_volume_A3": 15.7, "largest_move_of_the_host_A": 0.09, "guest_Bader_charge_e": -0.84, "guest_Hirshfeld_moment_muB": 0.0, "segregation_energy_eV": -0.12}}], "lowest_form": {"segregation_energy_eV": {"r²SCAN": -0.62, "PBEsol": -0.55, "RPBE": -0.58}, "agreement": "The methods agree on the sign. In r²SCAN, PBEsol and RPBE the interface binds the guest. They span 0.07 eV, or 11% of the largest."}, "cohesion": {"method": "The cell is parted between its two materials by 13 Å of vacuum, with a dipole correction, and relaxed. The change in the work of separation is the guest's energy on the faces less that in its lowest form at the interface (Rice and Wang's measure), so a positive one strengthens it and a negative one embrittles it. This is ideal brittle parting, with no plasticity, and it matters only as far as the guest gathers there. r²SCAN relaxed 7 of the potential's forms on the faces. The two materials stay joined at the cell's second interface.", "lab_check": "This sort missed its lab check, of the sign of a guest's effect on adhesion. With the guest in the lowest form that counted on either face, r²SCAN (in some cases r²SCAN+rVV10) had the right sign in 12 of 13 cases where it lowers a measured adhesion, and in 6 of 11 where it raises one (3 of 11 before we found values on oxides' faces unsound, and stopped counting them). With the guest kept on the wire's face those were 9 of 13 and 9 of 11. Most of the measurements are loose, and a bare face can be far more reactive than a real one.", "doubts": ["Some of these results are doubtful; see the notes after them."], "with_the_guest_on_the_face_of_the_wire": {"form": "in place of Mo, in the outermost plane of the face of Mo", "r²SCAN": {"site_without_the_guest": {"neighbours": "10 Mo at a mean 2.87 Å"}, "guest_to_neighbours_A": {"Mo": [2.58, 2.59, 2.75, 2.75, 2.75, 2.76, 2.99, 2.99, 3.13, 3.13]}, "largest_move_of_the_host_A": 0.04, "guest_Bader_charge_e": -0.82, "guest_Hirshfeld_moment_muB": 0.0, "change_in_work_function_eV": -0.02, "segregation_energy_eV": -0.61}, "PBEsol": {"guest_Hirshfeld_moment_muB": 0.0}, "RPBE": {"guest_Hirshfeld_moment_muB": 0.0}, "change_in_work_of_separation_eV_per_guest": {"r²SCAN": 0.02, "PBEsol": 0.0, "RPBE": -0.02}}, "with_the_guest_on_the_face_of_the_other_material": {"form": "added, 1.2 Å beyond the outermost plane of the face of AlN", "r²SCAN": {"guest_to_neighbours_A": {"N": [1.87, 1.98, 2.0]}, "largest_move_of_the_host_A": 0.28, "guest_Bader_charge_e": 1.1, "guest_Hirshfeld_moment_muB": 1.25, "change_in_work_function_eV": -0.71}, "PBEsol": {"guest_Hirshfeld_moment_muB": 1.19}, "RPBE": {"guest_Hirshfeld_moment_muB": 1.17}}, "notes_on_the_results": {"doubts": ["In r²SCAN, PBEsol and RPBE, on the faces, the cell without the guest is magnetic, and the guest can change its moments."]}}, "structure": {"about": "The lowest form at the interface, relaxed in r²SCAN, in Å, from the guest outwards. The interface is normal to z.", "cell": [[-2.729, 7.718, 0.0], [-10.914, 0.0, 0.0], [-1.044, -0.661, 23.784]], "atoms": "Ru 0.00 0.00 0.00; N 0.35 0.32 2.18; Mo 0.74 1.25 -2.10; Mo 2.65 -0.14 0.09; Mo -1.11 -1.37 -2.09; Mo -1.20 2.49 0.07; Mo 0.61 -2.69 0.10; Mo -2.90 -0.18 0.08; Mo 1.61 -1.33 -2.08; Al -1.44 0.31 2.62; Mo 1.66 2.52 0.04; Mo -1.98 1.19 -2.08; Al 1.27 -1.20 2.71; N -2.39 -1.24 2.04; Mo -2.16 -2.67 0.08; Al 1.26 1.86 2.69; N 0.37 -2.74 2.21; N -2.40 1.89 1.98; N 3.06 -1.25 2.06; N 0.40 3.41 1.94; N 3.06 1.89 2.00; Al -1.42 -2.76 2.71; Mo 3.28 -2.66 0.09; Mo 3.46 1.19 -2.11; Mo -0.20 -0.08 -4.33; Mo -0.23 3.79 -2.13; Mo -3.79 2.53 0.04; Al -1.44 3.43 2.67; Mo -3.83 -1.35 -2.12; N -1.47 0.33 4.54; Al 3.98 0.32 2.67; N 1.29 -1.21 4.61; Mo 4.28 2.46 0.06; Mo 2.50 3.78 -2.09; Mo 2.53 -0.08 -4.33; Mo 4.35 -1.37 -2.13; N 1.28 1.89 4.57; Mo -1.11 2.50 -4.33; Al -4.18 -1.22 2.71; Mo 0.70 -2.64 -4.35; Al 0.35 0.33 5.15; Mo -2.93 -0.08 -4.33; Mo -2.96 3.78 -2.09; Mo 1.63 2.50 -4.35; Mo -4.72 1.23 -2.09; Al -4.20 1.85 2.68; Mo 5.39 -0.05 0.08; Mo -2.02 -2.65 -4.33; N -1.46 -2.76 4.59; N -5.14 0.30 2.19; Al 4.04 -2.76 2.71; Al -2.37 -1.21 5.18; N -1.43 3.40 4.56; Al 0.36 -2.77 5.17; Al 4.01 3.42 2.67; Al -2.37 1.87 5.17; N 3.98 0.33 4.57; Mo 3.43 -2.64 -4.32; Al 3.08 -1.21 5.19; Al 0.36 3.42 5.20; Mo -3.83 2.49 -4.33; Al 3.09 1.87 5.18; N -4.17 -1.22 4.61; N -5.06 3.40 1.94; N -4.17 1.88 4.56; Mo 6.07 -2.65 0.09; Mo 4.35 2.50 -4.33; N 4.00 -2.76 4.59; Mo 0.71 1.21 -6.56; Mo -1.11 -1.36 -6.57; N 5.84 -2.75 2.21; Mo 5.26 -0.08 -4.35; Mo 1.62 -1.37 -6.56; Mo -2.02 1.21 -6.57; N 0.35 0.34 7.05; Mo -5.69 3.78 -2.13; Al -5.11 0.33 5.16; Mo 3.44 1.21 -6.57; N -2.37 -1.21 7.07; Mo -0.19 3.78 -6.58; N 0.34 -2.78 7.07; N -2.37 1.88 7.06; Mo -3.83 -1.37 -6.56; N 3.08 -1.21 7.07; Al -1.45 0.34 7.67; Al 1.26 -1.22 7.64; N 0.34 3.42 7.08; N 3.08 1.88 7.07; Mo 2.53 3.79 -6.56; Al 1.28 1.87 7.67; Mo 4.35 -1.36 -6.57; Mo 6.17 -2.65 -4.36; Al -5.10 3.41 5.20; Mo -2.93 3.78 -6.56; Mo -4.75 1.21 -6.57; Al 5.82 -2.77 5.17; Al -1.46 -2.75 7.68; Al -1.46 3.41 7.69; Al 4.01 0.34 7.67; N -5.11 0.34 7.05; Mo -0.20 -0.08 -8.79; Al -4.19 -1.22 7.64; Al -4.18 1.87 7.67; N -6.88 3.40 4.56; Al 3.99 -2.75 7.68; Mo 2.54 -0.07 -8.78; Mo -1.11 2.51 -8.80; Mo 0.73 -2.66 -8.81; Mo -2.91 -0.07 -8.78; Mo 1.61 2.50 -8.82; N -5.11 3.42 7.08; Mo -2.02 -2.66 -8.80; Mo -5.65 3.78 -6.58; N 5.80 -2.77 7.07; N -1.43 0.34 9.56; N 1.27 -1.23 9.53; Mo 3.44 -2.66 -8.80; N 1.30 1.88 9.55; Mo -3.85 2.50 -8.82; N -1.47 -2.74 9.58; Mo 4.35 2.50 -8.80; Al 0.40 0.31 10.19; Mo 5.26 -0.09 -8.79; N -1.45 3.40 9.61; N 4.02 0.34 9.56; N -4.19 -1.23 9.53; Al -2.40 -1.17 10.19; Al 0.33 -2.77 10.20; N -4.16 1.88 9.55; Al -2.37 1.85 10.24; Al 3.06 -1.17 10.19; N 3.99 -2.74 9.58; Al 0.36 3.42 10.21; Al 3.09 1.85 10.24; Al -6.92 3.41 7.69; Mo 0.67 1.21 -10.95; Mo 6.19 -2.66 -8.81; Mo -1.07 -1.39 -10.97; Mo 1.67 -1.31 -10.95; Mo -2.05 1.14 -10.99; Al -5.06 0.31 10.19; Mo 3.41 1.14 -10.99; Mo -3.79 -1.31 -10.95; Mo -0.20 3.82 -11.08; Mo 2.52 3.74 -10.97; Mo 4.39 -1.39 -10.97; Al -5.10 3.42 10.21; Mo -2.93 3.74 -10.97; Mo -4.79 1.21 -10.95; Al 5.79 -2.77 10.20; N -6.91 3.40 9.61; Mo -5.66 3.82 -11.08"}, "run_times": ["relaxations with the learned potential PET-MAD, which propose the guest's sites, 3 runs (128 to 152 atoms): 77 to 220 s each on 16 vCPUs (AMD EPYC, Intel Xeon).", "r²SCAN relaxation, 13 runs (128 to 152 atoms): 151 to 1,295 s each on 8 vCPUs (AMD EPYC, AMD EPYC 9755, Intel Xeon).", "r²SCAN single point, with a search for lower electronic states, in the DFT code, 3 runs (128 to 152 atoms): 35 to 108 s each on one H200.", "r²SCAN single point, with a search for lower electronic states, in the DFT code, 8 runs (128 to 152 atoms): 602 to 1,797 s each on 16 vCPUs (AMD EPYC, Intel Xeon).", "PBEsol stresses of the perfect crystal, for its lattice, in the DFT code (1 atoms): 5 s on 16 vCPUs (AMD EPYC).", "PBEsol single point, with a search for lower electronic states, in the DFT code, 3 runs (128 to 152 atoms): 269 to 511 s each on 16 vCPUs (AMD EPYC, Intel Xeon).", "RPBE stresses of the perfect crystal, for its lattice, in the DFT code (1 atoms): 4 s on 16 vCPUs (AMD EPYC).", "RPBE single point, with a search for lower electronic states, in the DFT code, 3 runs (128 to 152 atoms): 164 to 766 s each on 16 vCPUs (AMD EPYC, Intel Xeon).", "PBEsol single point, with a search for lower electronic states, in the DFT code, 2 runs (152 atoms): 22 to 72 s each on one H200.", "RPBE single point, with a search for lower electronic states, in the DFT code, 2 runs (152 atoms): 24 to 85 s each on one H200.", "r²SCAN relaxation (152 atoms): 31 s on one H200.", "r²SCAN relaxation, 4 runs (152 to 153 atoms): 1,015 to 4,653 s each on 16 vCPUs (AMD EPYC, Intel Xeon).", "r²SCAN relaxation, 6 runs (152 to 153 atoms): 31 to 91 s each on one H100.", "r²SCAN single point, with a search for lower electronic states, in the DFT code, 2 runs (152 to 153 atoms): 99 to 143 s each on one H100.", "PBEsol single point, with a search for lower electronic states, in the DFT code, 2 runs (152 to 153 atoms): 89 to 91 s each on one H100.", "RPBE single point, with a search for lower electronic states, in the DFT code, 2 runs (152 to 153 atoms): 76 to 86 s each on one H100."]}